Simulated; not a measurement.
{"formula": "Mg2Pt3Cu2", "space_group": "Cmmm", "property": "orbital make-up of the electronic states", "method": {"name": "r²SCAN, with Löwdin's projections of the states", "program": "our DFT code", "known_error": "In our tests on 61 crystals, our DFT code and VASP agreed within 0.05 eV on a centre and 1 point on a share nine times in ten, but another choice of orbitals often changes a share by 10 to 60% of itself, and typically moves a centre by 0.1 eV, or by 0.3 for an early metal's d and 0.7 for a metal's p."}, "notes": ["Our DFT code projects the states on free atoms' orbitals, made orthogonal by Löwdin's method, and our own script averages over energy, so counts and shares are approximate.", "A shell's centre is the mean energy of the middle 80% of its filled states, over all its element's atoms, and its marks are the means around their 10% and 90% points. Its count includes its share of the bonds, so a formally empty shell has one too.", "Energies are from the Fermi level, and states are counted down to −12 eV. A shell may have gaps between its marks, so its centre is a mean and needn't be a level. Weight in a distant band can pull a mark far out, and the centre too.", "Densities of states are of both spins, and are converged to about 5%, except beside narrow peaks and in dips. Those at the Fermi level are averaged over about 0.1 eV, so beside a steep edge they take in its tail.", "These states are calculated without spin–orbit coupling, which would split Pt 5d."], "caution": "Some of these results are doubtful; see the notes after them.", "values": {"filled_shells": {"Pt 5d": {"electrons_per_atom": 9.3, "centre_eV": -3.15, "lower_mark_eV": -5.1, "upper_mark_eV": -1.1}, "Cu 3d": {"electrons_per_atom": 9.8, "centre_eV": -2.53, "lower_mark_eV": -4.3, "upper_mark_eV": -1.1}}, "states_at_the_fermi_level_per_eV_per_atom": 0.31, "mean_states_per_eV_per_atom_in_ranges_from_the_fermi_level": {"−1.5 to 0 eV": 0.93, "−0.3 to 0 eV": 0.35, "0 to 0.3 eV": 0.28, "0 to 1.5 eV": 0.28}, "shares_at_the_fermi_level_percent": {"Pt 5d": 38, "Cu 3d": 13, "the rest": 49}, "states_at_the_fermi_level_per_eV_per_atom_of_its_element": {"Pt 5d": 0.28, "Cu 3d": 0.14}}, "structure": {"cell": {"a": 3.864, "b": 18.561, "c": 2.827}, "sites": [["Mg", "4i", 0, 0.0778, 0], ["Pt", "2c", 0.5, 0, 0.5], ["Pt", "4j", 0, 0.3456, 0.5], ["Cu", "4i", 0, 0.2159, 0]], "relaxed_in": "r²SCAN", "starting_structure": "a calculated one from the Alexandria database"}, "ground_state": {"method": "r²SCAN", "program": "our DFT code", "energy_above_hull_meV_per_atom": 105, "magnetic_order": "none"}, "notes_on_the_results": {"notes": ["Within 1.5 eV of the Fermi level the density of states, per eV and atom and averaged over about 0.1 eV, is highest (1.82) at the lower end of that range. Within 1.5 eV of the Fermi level it is lowest (0.25) at +1.10 eV.", "The rest of the states lies in shells that aren't named, such as most elements' outer s, or in no orbital, as between the atoms. At the Fermi level it is so large that the named shells are a poor description. Most metals' empty p shells aren't projected on, so their neighbours' counts and shares take in part of that weight."]}, "run_times": {"this_property": ["Our DFT code, r²SCAN single point with density of states (7 atoms, 1,053 k-points, 6,647-point k-mesh for the density of states): 23 s on 16 vCPUs (AMD EPYC)."]}}